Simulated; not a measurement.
{"material": "P-3m1 TiTe₂(0001) on Pmmn Cu₃Sn(001)", "family": "joints between two conductors", "design": {"substrate": "Cu3Sn", "film": "TiTe2", "fit": 1}, "method": "One abrupt interface between two stoichiometric slabs in vacuum, at 0 K, with the film strained to the substrate. Indices are on the axes of each space group's standard setting. Each crystal was relaxed beforehand in r²SCAN+rVV10 in VASP. The learned potential PET-MAD ranked its faces and endings, and with D3 chose the arrangement, and but for magnetic metals and some other magnets set the film's thinning and inner displacements and each slab's far face, which DFT holds as they are. r²SCAN+rVV10 in our DFT code (PAW, 480 eV, dipole correction) relaxed up to 6 Å on each side of the interface, and the same atoms of each slab alone, for up to three pairs of endings. The values are those of the pair with the highest work of separation less the cost of its two cuts, which is the potential's less what the bare slabs gain in DFT.", "check_against_measurements": {"summary": "The works were compared with published values for 30 pairs. The 6 pairs of solid elements, whose values rest on estimated surface energies, were 0.27 J/m² off (root mean square), but the 24 of a metal on a carbide, nitride or boride, mostly measured as liquid drops and then raised by 28% (the median by which the solid metals' calculated surface energies exceed their liquids' measured surface tensions), were 1.3 J/m² too high on average, and their differences hardly beat predicting none (1.15 against 1.26 J/m²). The work functions of 41 faces, nearly all of elements, were 0.31 eV off, and 0.11 eV too low on average. Works between other compounds, and the distance, are unchecked. About a fifth of the library was added after this comparison: most of its magnets, ordered alloys and semimetals, every crystal of over 24 atoms, and those with Pr, Nd or a noble gas.", "properties": {"work of separation": {"bar": "missed, with an error in a change of 1.18 J/m², against a bar of 0.45 and 1.44 for predicting no change", "least_change_taken_as_resolved": "1.45 J/m²"}, "contact potential": {"bar": "missed, with an error in a change of 0.41 eV, against a bar of 0.30 and 0.82 for predicting no change", "least_change_taken_as_resolved": "0.45 eV"}}}, "warnings": ["Nothing tests how far the two crystals would react in time, or whether this interface could be grown. Other faces, endings or oxygen contents can give very different values."], "substrate": {"formula": "Cu3Sn", "space_group": "Pmmn", "lattice_lengths_A": [4.282, 5.459, 4.757], "face": "(001)", "cells_in_the_ending": 1, "outer_planes_before_relaxing": "CuSn, Cu₂ at 0.9 Å, Cu₂ at 2.4 Å", "on_the_relaxed_bare_face": "each element's outermost atom lies at a depth of 0.0 Å for Sn and 0.4 Å for Cu", "bare_work_function_eV": 4.59}, "film": {"formula": "TiTe2", "space_group": "P-3m1", "lattice_lengths_A": [3.782, 3.782, 6.66], "face": "(0001)", "cells_in_the_ending": 1, "outer_planes_before_relaxing": "Te, Ti at 1.7 Å", "on_the_relaxed_bare_face": "each element's outermost atom lies at a depth of 0.0 Å for Te and 1.7 Å for Ti", "note": "The lattice lengths are the unstrained crystal's, and the bare levels the strained film's.", "bare_work_function_eV": 5.09}, "fit": "9 cells of TiTe₂(0001) on 5 of Cu₃Sn(001), with [5-4-10] along [2-10], in 116.9 Å² and 174 atoms; the film is strained by +3.4% and +1.4% in the plane and −2.9% along its normal", "values": {"work_of_separation_J_per_m2": 0.57, "shortest_distance_across_A": 2.73, "contact_potential_eV": 0.5}, "standard_errors": {}, "definitions": {"work_of_separation_J_per_m2": "The energy to part the interface into two relaxed slabs, with the film still strained.", "shortest_distance_across_A": "The shortest distance between an atom of the substrate and one of the film.", "contact_potential_eV": "The film's work function less the substrate's, on the bare faces that join."}, "search": ["the learned potential PET-MAD, with D3's dispersion, relaxed 32 placings, and has a work of separation of 0.79 J/m² for this one", "Cu₃Sn ends, before relaxing and in one cell of its face, in CuSn, Cu₂ at 0.9 Å, Cu₂ at 2.4 Å", "TiTe₂ ends, before relaxing and in one cell of its face, in Te, Ti at 1.7 Å"], "other_endings": [], "bonding": "shortest distance across 2.73 Å (Te–Cu, the film's atom first); contacts within 1.17 times their covalent radii and 0.7 Å of both atoms' shortest: Te–Cu 3.4 per nm² at 2.73–2.95 Å, Te–Sn 1.7 per nm² at 3.05–3.07 Å", "structure": {"cell_A": [[-8.564, 5.459, 0.0], [-4.282, -10.919, 0.0], [0.0, 0.0, 38.4]], "symbols": "Sn Cu Cu Cu Cu Cu Cu Sn Sn Cu Cu Cu Cu Cu Cu Sn Sn Cu Cu Cu Cu Cu Cu Sn Sn Cu Cu Cu Cu Cu Cu Sn Sn Cu Cu Cu Cu Cu Cu Sn Sn Cu Cu Cu Cu Cu Cu Sn Sn Cu Cu Cu Cu Cu Cu Sn Sn Cu Cu Cu Cu Cu Cu Sn Sn Cu Cu Cu Cu Cu Cu Sn Sn Cu Cu Cu Cu Cu Cu Sn Sn Cu Cu Cu Cu Cu Cu Sn Sn Cu Cu Cu Cu Cu Cu Sn Sn Cu Cu Cu Cu Cu Cu Sn Sn Cu Cu Cu Cu Cu Cu Sn Sn Cu Cu Cu Cu Cu Cu Sn Te Ti Te Te Ti Te Te Ti Te Te Ti Te Te Ti Te Te Ti Te Te Ti Te Te Ti Te Te Ti Te Te Ti Te Te Ti Te Te Ti Te Te Ti Te Te Ti Te Te Ti Te Te Ti Te Te Ti Te Te Ti Te", "substrate_atoms": 120, "positions_from_the_learned_potential_A": [[-6.42, -5.46, 6.7], [-6.42, -2.73, 7.11], [-8.56, -1.39, 7.63], [-8.56, -4.07, 7.63], [-6.42, -1.31, 9.15], [-6.42, -4.15, 9.15], [-8.57, -5.46, 9.77], [-8.56, -2.73, 10.01], [-6.42, -5.46, 11.51], [-6.42, -2.73, 11.7], [-8.56, -1.38, 12.39], [-8.56, -4.08, 12.39], [-6.42, -1.35, 13.87], [-6.42, -4.11, 13.87], [-8.56, -5.47, 14.55], [-8.57, -2.74, 14.7], [-6.42, -5.47, 16.22], [-6.42, -2.73, 16.4], [-8.55, -1.41, 17.03], [-8.58, -4.12, 17.06], [-6.43, -1.33, 18.57], [-6.48, -4.1, 18.58], [-8.62, -5.44, 19.29], [-8.63, -2.72, 19.38], [-6.42, 0.0, 6.7], [-6.42, 2.73, 7.11], [-8.56, 4.07, 7.63], [-8.56, 1.39, 7.63], [-10.7, -6.77, 9.15], [-6.42, 1.31, 9.15], [-8.57, 0.0, 9.77], [-8.56, 2.73, 10.01], [-6.42, 0.0, 11.51], [-6.42, 2.73, 11.7], [-8.56, 4.08, 12.39], [-8.56, 1.38, 12.39], [-10.7, -6.81, 13.87], [-6.42, 1.35, 13.87], [-8.56, 0.0, 14.56], [-8.56, 2.74, 14.72], [-6.42, 0.02, 16.23], [-6.42, 2.73, 16.47], [-8.56, 4.12, 17.07], [-8.57, 1.42, 17.07], [-10.7, -6.75, 18.57], [-6.41, 1.28, 18.64], [-8.57, -0.01, 19.11], [-8.52, 2.75, 19.4], [-2.14, -5.46, 6.7], [-2.14, -2.73, 7.11], [-4.28, -1.39, 7.63], [-4.28, -4.07, 7.63], [-2.14, -1.31, 9.15], [-2.14, -4.15, 9.15], [-4.28, -5.46, 9.77], [-4.28, -2.73, 10.01], [-2.14, -5.46, 11.51], [-2.14, -2.73, 11.7], [-4.28, -1.38, 12.39], [-4.28, -4.08, 12.39], [-2.14, -1.35, 13.87], [-2.14, -4.11, 13.87], [-4.27, -5.46, 14.56], [-4.28, -2.73, 14.71], [-10.69, -0.0, 16.24], [-2.15, -2.74, 16.44], [-4.28, -1.35, 17.04], [-4.29, -4.12, 17.05], [-2.12, -1.33, 18.56], [-2.15, -4.14, 18.65], [-4.37, -5.43, 19.26], [-4.29, -2.73, 19.34], [-2.14, 0.0, 6.7], [-6.42, -8.19, 7.11], [-8.56, -6.85, 7.63], [-4.28, 1.39, 7.63], [-6.42, -6.77, 9.15], [-2.14, 1.31, 9.15], [-4.28, 0.0, 9.77], [-8.56, -8.19, 10.01], [-2.14, 0.0, 11.51], [-6.42, -8.19, 11.7], [-8.56, -6.84, 12.39], [-4.28, 1.38, 12.39], [-6.42, -6.81, 13.87], [-2.14, 1.35, 13.87], [-4.29, 0.0, 14.56], [-4.28, 2.73, 14.74], [-2.14, 0.01, 16.22], [-6.43, -8.19, 16.46], [-8.56, -6.82, 17.12], [-4.29, 1.38, 17.14], [-6.45, -6.74, 18.59], [-2.15, 1.29, 18.6], [-4.25, -0.03, 19.26], [-8.56, -8.17, 19.48], [-10.71, -5.46, 6.7], [-10.7, -2.73, 7.11], [-4.28, -6.85, 7.63], [-4.28, -9.53, 7.63], [-10.7, -1.31, 9.15], [-10.7, -4.15, 9.15], [-4.28, -10.92, 9.77], [-4.28, -8.19, 10.01], [-10.7, -5.46, 11.51], [-10.7, -2.73, 11.7], [-4.28, -6.84, 12.39], [-4.28, -9.54, 12.39], [-10.7, -1.35, 13.87], [-10.7, -4.11, 13.87], [-4.28, -10.92, 14.55], [-4.29, -8.19, 14.73], [-10.71, -5.46, 16.21], [-10.72, -2.73, 16.43], [-4.28, -6.83, 17.12], [-4.29, -9.55, 17.11], [-10.74, -1.3, 18.6], [-10.75, -4.13, 18.58], [-4.29, -10.91, 19.29], [-4.34, -8.18, 19.46], [-8.72, -7.52, 31.7], [-6.98, -6.11, 30.03], [-9.05, -5.29, 28.37], [-8.77, -7.46, 25.34], [-7.02, -6.1, 23.67], [-9.07, -5.3, 21.95], [-5.86, -0.24, 31.7], [-4.13, 1.17, 30.03], [-6.19, 1.99, 28.37], [-5.93, -0.26, 25.27], [-4.2, 1.24, 23.76], [-6.24, 2.02, 22.01], [-8.24, 2.79, 31.7], [-10.79, -6.71, 30.03], [-8.57, 5.03, 28.37], [-8.31, 2.84, 25.28], [-10.83, -6.7, 23.63], [-8.6, 5.11, 21.96], [-2.05, 0.37, 31.7], [-4.6, -9.14, 30.03], [-6.67, -8.32, 28.37], [-2.11, 0.35, 25.32], [-4.63, -9.13, 23.76], [-6.71, -8.31, 22.08], [-7.29, -3.88, 31.7], [-5.55, -2.47, 30.03], [-7.62, -1.65, 28.37], [-7.28, -3.85, 25.29], [-5.54, -2.49, 23.57], [-7.65, -1.61, 22.02], [-9.67, -0.85, 31.7], [-7.93, 0.56, 30.03], [-10.0, 1.39, 28.37], [-9.71, -0.83, 25.29], [-8.02, 0.63, 23.67], [-10.06, 1.38, 21.92], [-3.48, -3.27, 31.7], [-1.75, -1.86, 30.03], [-3.81, -1.04, 28.37], [-3.51, -3.23, 25.26], [-1.8, -1.84, 23.57], [-3.86, -0.91, 21.94], [-11.09, -4.49, 31.7], [-9.36, -3.08, 30.03], [-11.43, -2.25, 28.37], [-11.11, -4.49, 25.33], [-9.35, -3.11, 23.69], [-11.45, -2.25, 22.09], [-4.91, -6.91, 31.7], [-3.17, -5.5, 30.03], [-5.24, -4.68, 28.37], [-4.94, -6.87, 25.34], [-3.24, -5.47, 23.67], [-5.27, -4.76, 21.89]], "relaxed_positions_A": [[-6.42, -5.46, 6.7], [-6.42, -2.73, 7.11], [-8.56, -1.39, 7.63], [-8.56, -4.07, 7.63], [-6.42, -1.31, 9.15], [-6.42, -4.15, 9.15], [-8.57, -5.46, 9.77], [-8.56, -2.73, 10.01], [-6.42, -5.46, 11.51], [-6.42, -2.73, 11.7], [-8.56, -1.38, 12.39], [-8.56, -4.08, 12.39], [-6.42, -1.35, 13.87], [-6.42, -4.11, 13.87], [-8.56, -5.46, 14.54], [-8.57, -2.74, 14.72], [-6.43, -5.48, 16.23], [-6.42, -2.74, 16.39], [-8.55, -1.41, 17.05], [-8.57, -4.14, 17.12], [-6.41, -1.35, 18.55], [-6.47, -4.09, 18.58], [-8.62, -5.44, 19.39], [-8.59, -2.69, 19.44], [-6.42, 0.0, 6.7], [-6.42, 2.73, 7.11], [-8.56, 4.07, 7.63], [-8.56, 1.39, 7.63], [-10.7, -6.77, 9.15], [-6.42, 1.31, 9.15], [-8.57, 0.0, 9.77], [-8.56, 2.73, 10.01], [-6.42, 0.0, 11.51], [-6.42, 2.73, 11.7], [-8.56, 4.08, 12.39], [-8.56, 1.38, 12.39], [-10.7, -6.81, 13.87], [-6.42, 1.35, 13.87], [-8.56, 0.0, 14.55], [-8.56, 2.74, 14.73], [-6.42, 0.01, 16.22], [-6.42, 2.73, 16.46], [-8.56, 4.14, 17.12], [-8.58, 1.42, 17.06], [-10.71, -6.75, 18.58], [-6.41, 1.28, 18.6], [-8.57, -0.0, 19.1], [-8.52, 2.71, 19.44], [-2.14, -5.46, 6.7], [-2.14, -2.73, 7.11], [-4.28, -1.39, 7.63], [-4.28, -4.07, 7.63], [-2.14, -1.31, 9.15], [-2.14, -4.15, 9.15], [-4.28, -5.46, 9.77], [-4.28, -2.73, 10.01], [-2.14, -5.46, 11.51], [-2.14, -2.73, 11.7], [-4.28, -1.38, 12.39], [-4.28, -4.08, 12.39], [-2.14, -1.35, 13.87], [-2.14, -4.11, 13.87], [-4.28, -5.46, 14.55], [-4.28, -2.73, 14.72], [-10.7, -0.01, 16.23], [-2.15, -2.73, 16.41], [-4.27, -1.34, 17.07], [-4.3, -4.13, 17.08], [-2.11, -1.35, 18.56], [-2.16, -4.13, 18.6], [-4.36, -5.43, 19.3], [-4.27, -2.72, 19.37], [-2.14, 0.0, 6.7], [-6.42, -8.19, 7.11], [-8.56, -6.85, 7.63], [-4.28, 1.39, 7.63], [-6.42, -6.77, 9.15], [-2.14, 1.31, 9.15], [-4.28, 0.0, 9.77], [-8.56, -8.19, 10.01], [-2.14, 0.0, 11.51], [-6.42, -8.19, 11.7], [-8.56, -6.84, 12.39], [-4.28, 1.38, 12.39], [-6.42, -6.81, 13.87], [-2.14, 1.35, 13.87], [-4.28, -0.0, 14.54], [-4.28, 2.73, 14.76], [-2.14, 0.02, 16.22], [-6.42, -8.19, 16.49], [-8.57, -6.81, 17.18], [-4.28, 1.39, 17.16], [-6.45, -6.74, 18.61], [-2.14, 1.28, 18.61], [-4.25, -0.02, 19.28], [-8.57, -8.2, 19.53], [-10.71, -5.46, 6.7], [-10.7, -2.73, 7.11], [-4.28, -6.85, 7.63], [-4.28, -9.53, 7.63], [-10.7, -1.31, 9.15], [-10.7, -4.15, 9.15], [-4.28, -10.92, 9.77], [-4.28, -8.19, 10.01], [-10.7, -5.46, 11.51], [-10.7, -2.73, 11.7], [-4.28, -6.84, 12.39], [-4.28, -9.54, 12.39], [-10.7, -1.35, 13.87], [-10.7, -4.11, 13.87], [-4.28, -10.92, 14.53], [-4.29, -8.19, 14.75], [-10.71, -5.45, 16.22], [-10.71, -2.74, 16.44], [-4.28, -6.84, 17.15], [-4.28, -9.56, 17.17], [-10.72, -1.32, 18.59], [-10.73, -4.12, 18.61], [-4.29, -10.93, 19.39], [-4.32, -8.17, 19.52], [-8.71, -7.53, 31.93], [-6.97, -6.12, 30.26], [-9.04, -5.29, 28.6], [-8.76, -7.47, 25.46], [-7.01, -6.1, 23.8], [-9.07, -5.3, 22.08], [-5.86, -0.25, 31.93], [-4.12, 1.16, 30.26], [-6.19, 1.98, 28.6], [-5.93, -0.27, 25.38], [-4.2, 1.23, 23.88], [-6.23, 2.04, 22.16], [-8.23, 2.79, 31.93], [-10.78, -6.72, 30.26], [-8.57, 5.02, 28.6], [-8.31, 2.84, 25.41], [-10.83, -6.68, 23.78], [-8.61, 5.11, 22.09], [-2.05, 0.36, 31.93], [-4.6, -9.15, 30.26], [-6.66, -8.33, 28.6], [-2.11, 0.35, 25.45], [-4.65, -9.12, 23.89], [-6.73, -8.31, 22.2], [-7.28, -3.89, 31.93], [-5.55, -2.48, 30.26], [-7.61, -1.65, 28.6], [-7.29, -3.87, 25.41], [-5.54, -2.49, 23.72], [-7.68, -1.64, 22.15], [-9.66, -0.85, 31.93], [-7.93, 0.56, 30.26], [-9.99, 1.38, 28.6], [-9.71, -0.84, 25.39], [-8.02, 0.64, 23.8], [-10.03, 1.42, 22.08], [-3.48, -3.28, 31.93], [-1.74, -1.87, 30.26], [-3.81, -1.05, 28.6], [-3.52, -3.25, 25.39], [-1.8, -1.82, 23.73], [-3.87, -0.94, 22.06], [-11.09, -4.49, 31.93], [-9.35, -3.08, 30.26], [-11.42, -2.26, 28.6], [-11.12, -4.49, 25.45], [-9.36, -3.11, 23.81], [-11.49, -2.27, 22.21], [-4.9, -6.92, 31.93], [-3.17, -5.51, 30.26], [-5.24, -4.69, 28.6], [-4.94, -6.87, 25.45], [-3.24, -5.46, 23.77], [-5.26, -4.74, 22.02]], "largest_force_eV_per_A": 0.025}, "run_times": ["structure search with the learned potential PET-MAD and D3 (174 atoms): 191 s on 16 vCPUs (Intel Xeon).", "r²SCAN+rVV10 relaxation of a slab in our DFT code, 3 runs (54 to 174 atoms): 117 to 619 s each on 16 vCPUs (AMD EPYC, Intel Xeon).", "r²SCAN+rVV10 single point of a slab in our DFT code (174 atoms): 470 s on 60 vCPUs (AMD EPYC).", "r²SCAN+rVV10 single point of a slab in our DFT code, 2 runs (54 to 120 atoms): 58 to 338 s each on 16 vCPUs (AMD EPYC)."]}